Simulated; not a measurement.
{"formula": "Ni2ZrSn", "space_group": "Fm-3m", "property": "sound speeds, the Debye temperature, and rough estimates of the thermal conductivity", "method": {"name": "Christoffel's equation for sound, starting from the crystal as relaxed in BLYP", "program": "dft", "run_in": "BLYP", "by_quantity": ["Debye temperature, longitudinal speed of sound, transverse speed of sound: BLYP, from the elastic constants"], "in_general": "The elastic constants, from strained cells in the ground state's own method, give the speeds and the Debye temperature. Cahill's model gives the conductivity of a glass, and Slack's formula a rough one for the crystal, with no scattering calculated and the anharmonicity guessed from Poisson's ratio. In our test on 51 measured crystals, with r²SCAN's elastic constants, Slack's was typically off by a factor of 2.6, either way. The ground state's own program gives the stresses. Our own scripts fit the elastic constants to them, and apply the published formulas."}, "structure": {"cell": {"a": 6.414}, "sites": [["Ni", "8c", 0.25, 0.25, 0.25], ["Zr", "4a", 0, 0, 0], ["Sn", "4b", 0.5, 0.5, 0.5]], "relaxed_in": "BLYP", "starting_structure": "a measured one from the Crystallography Open Database"}, "values": {"longitudinal_sound_speed_of_a_polycrystal_in_km/s": 4.6, "shear_sound_speed_of_a_polycrystal_in_km/s": 2.05, "Debye_mean_of_the_sound_speeds_in_km/s": 2.28, "highest_sound_speed_in_any_direction_in_km/s": 4.89, "lowest_sound_speed_in_any_direction_in_km/s": 1.52, "acoustic_impedance_of_a_polycrystal_in_MRayl": 37.9, "Debye_temperature_from_the_elastic_constants_in_K": 267, "least_lattice_thermal_conductivity_at_300_K_by_Cahill's_model_in_W/(m_K)": 0.69, "lattice_thermal_conductivity_at_300_K_by_Slack's_formula_in_W/(m_K)": null}, "notes_on_the_results": {"notes": ["Sound, from the elastic constants by the DFT code's BLYP: in a polycrystal 4.60 km/s lengthwise and 2.05 in shear, from a bulk modulus of 128 GPa, a shear modulus of 34.6 GPa and a density of 8.24 g/cm³. Its acoustic impedance is 37.9 MRayl.", "The three waves' speeds in km/s are 4.32, 2.51 and 2.51 along a. Over all directions they range from 1.52 to 4.89.", "Debye temperature: 267 K, from a mean speed of 2.28 km/s, which is over the single crystal's directions and weights the slowest waves most.", "Cahill's model gives 0.69 W/(m K) at 300 K for the conductivity that its lattice would have as a glass, which is roughly the least that it could have.", "In BLYP it is a metal, whose electrons carry and scatter heat, so Slack's estimate is left out."]}, "run_times": {"this_calculation": ["BLYP relaxation in a fixed cell for the elastic constants, 2 runs (4 atoms, 16×16×16 k-mesh, 3 steps): 23 to 32 s each on 16 vCPUs."]}}